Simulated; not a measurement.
{"material": "amorphous SiO₂/largely crystalline HfO₂ with an oxide layer of 50% Nb and 50% Ta", "family": "dipole layers between amorphous silica and largely crystalline hafnia", "design": {"dopant": "Nb", "codopant": "Ta", "share": 50}, "added_cations_1e14_per_cm2": {"Nb": 3.63, "Ta": 3.63}, "method": "Learned potentials made this structure. NEP89 quenched the two films, and PET-MAD relaxed them, and then, with every mass set to 25 u, melted the middle of the stack at 5000 K, held it at 3200 K for 4.5 ps, cooled it to 1400 K in 9 ps and then to 100 K, and relaxed it. r²SCAN at 500 eV (PAW, Γ point, dipole correction) then relaxed it for up to 12 steps, towards 0.12 eV/Å. Atoms tagged 0 stayed where the potentials put them, and those tagged 2 moved as one body. The undoped stacks' and crystalline oxides' values were calculated beforehand in the DFT code, with the same PAW files. A threshold shift is the vacuum step of a blank, which is the same stack with a layer of HfO₂, less this stack's.", "check_against_measurements": "This method missed its check: for six elements, differences between mean shifts were 0.32 V off, where 0.25 was allowed and predicting no change gives 0.44. That supports a large change's direction, and not its size. The other quantities are unchecked. No measured shift was compared for Nb.", "limits": "There is no silicon channel, gate metal or fixed charge, and the layer was put at the interface by hand. The potentials have no explicit long-range electrostatics. PET-MAD's energies favour large dipoles more than r²SCAN's do, so it probably exaggerates differences between layers. The slab's free faces can set its gap. The melt's height is fixed by an assumed volume for each oxide, which the added thickness mostly repeats.", "note": "This is one small glass. Its step scatters from glass to glass by 0.6 to 1.2 V, depending on the layer, so only the mean of many is a prediction. A state's shares are as the DFT code divides it among the atoms, and another division would give other shares.", "zero_of_the_shifts": "The blank only adds HfO₂ to HfO₂, which should shift nothing, yet its vacuum step lies 0.26 ± 0.05 V from that of the stack with no layer, for an unknown cause. So the zero of these shifts is unsure by about that much, and those from the blank were mostly more negative than the measured ones. This layer's mean shift is negative from the blank and positive from the stack with no layer, so the calculation doesn't show which way it moves a threshold.", "threshold_shift_of_all_cells_V": {"mean": -0.201, "standard_error": 0.067, "cells": 128, "mean_from_the_stack_with_no_layer": 0.063}, "r2SCAN": {"vacuum_step_hafnia_less_silica_eV": 1.286, "slab_gap_eV": 2.803, "highest_filled_state_shares": {"O": 0.95, "Si": 0.0, "Hf": 0.05, "Ta": 0.0, "Nb": 0.0}, "lowest_empty_state_shares": {"O": 0.33, "Si": 0.0, "Hf": 0.05, "Ta": 0.06, "Nb": 0.55}, "threshold_shift_V": -2.06, "largest_force_left_eV_per_angstrom": 0.106, "dopants": {"Nb": {"effective_coordination_number": 4.51, "oxygen_bond_angstrom": 1.894, "share_of_its_oxygens_on_Si": 0.17, "share_of_its_oxygens_on_Hf": 0.61}, "Ta": {"effective_coordination_number": 4.66, "oxygen_bond_angstrom": 1.906, "share_of_its_oxygens_on_Si": 0.11, "share_of_its_oxygens_on_Hf": 0.68}}, "Si_O_Si_bridges": 43, "oxygens_on_one_Si": 9, "O_O_bonds": 0}, "structure_from_the_learned_potentials": {"cell_angstrom": [10.5, 10.5, 30.0], "elements": "O O O O O O Si O O O O Si O Si O O O O O O Si Si O O O Si O O Si Si O O Si O O O Si Si O O O Si O Si O Si O O O O O Si Si Si O O Si Si O Si O Si O Si O O O Si O O O Si O O O Hf O O O Hf Hf Hf O O O Hf Hf O O O O O O O O O O O Hf O O Hf O Hf O Hf O O Hf Hf O O Hf O O Hf Hf Hf O O O O O Hf Hf Hf O O O O O O Hf O O O Hf Hf O O Hf Hf O O O O O Ta O O O Ta O Ta O O O Ta O O Nb O O O O O Nb O Nb O O Nb", "tags": "1000110101101101010001000110101111010011010010111001100011011011001000101211222212112122121222211111122121122121211221122221211112122112111222121111111111111111111111111111", "positions_angstrom": [[0.912, 7.502, 12.995], [0.661, 9.747, 8.195], [6.392, 0.08, 5.931], [7.056, 6.276, 7.82], [9.111, 0.609, 11.643], [6.797, 4.504, 9.92], [3.548, 4.322, 8.442], [0.599, 10.23, 13.015], [1.014, 5.761, 5.572], [2.226, 8.555, 9.966], [10.094, 2.41, 14.302], [2.032, 4.522, 5.871], [3.424, 6.921, 11.518], [6.311, 9.316, 9.925], [0.21, 8.219, 6.077], [8.621, 1.958, 9.43], [8.786, 9.761, 6.92], [3.565, 5.454, 9.54], [6.623, 9.384, 8.345], [3.448, 2.837, 9.09], [7.683, 5.137, 8.751], [3.426, 8.47, 11.081], [4.848, 4.446, 7.473], [6.923, 8.059, 5.995], [3.56, 4.6, 5.22], [10.404, 6.622, 9.535], [5.061, 3.843, 11.667], [0.083, 6.417, 7.984], [1.68, 9.97, 9.404], [8.781, 2.547, 7.945], [7.178, 8.058, 10.478], [2.488, 4.49, 11.815], [1.586, 8.968, 13.308], [2.925, 9.27, 12.393], [0.452, 0.403, 5.817], [0.595, 2.354, 12.04], [10.4, 6.648, 6.374], [6.131, 1.59, 6.498], [1.083, 5.952, 10.329], [8.639, 7.116, 12.473], [1.228, 3.154, 5.422], [0.634, 3.266, 13.392], [7.602, 1.926, 7.057], [0.953, 1.858, 6.384], [9.892, 8.01, 10.228], [5.069, 4.354, 5.866], [8.82, 5.962, 9.842], [4.816, 9.002, 10.45], [7.344, 2.54, 11.603], [2.431, 1.623, 6.993], [10.278, 2.245, 7.438], [0.208, 0.785, 11.846], [7.965, 1.323, 10.776], [3.51, 1.493, 8.185], [5.62, 2.829, 5.546], [5.017, 1.381, 7.651], [8.539, 7.406, 10.948], [6.647, 3.982, 11.499], [8.871, 6.285, 5.887], [2.614, 5.715, 10.816], [0.954, 0.372, 10.489], [7.275, 6.494, 6.229], [4.18, 5.431, 14.165], [0.589, 6.263, 14.031], [2.263, 4.556, 7.483], [8.531, 4.134, 7.813], [6.805, 0.229, 10.517], [10.399, 9.663, 6.75], [6.222, 5.468, 5.474], [3.064, 0.186, 8.994], [6.078, 7.152, 17.673], [7.186, 9.444, 6.81], [8.382, 5.697, 18.616], [3.954, 10.152, 24.768], [0.527, 5.524, 17.519], [9.046, 5.158, 20.463], [9.19, 2.505, 22.767], [7.45, 7.712, 24.723], [7.456, 10.154, 24.771], [5.701, 3.753, 24.351], [6.032, 2.596, 20.596], [7.453, 1.094, 23.246], [5.186, 9.874, 15.299], [7.374, 1.132, 21.167], [3.952, 2.459, 24.718], [8.671, 9.622, 18.223], [3.956, 6.339, 23.245], [9.203, 10.475, 22.957], [7.59, 8.513, 19.501], [3.951, 4.902, 24.776], [4.128, 7.768, 16.09], [2.196, 2.499, 22.765], [0.456, 4.899, 24.78], [9.198, 7.753, 22.765], [5.705, 10.476, 22.953], [5.344, 1.139, 19.263], [7.769, 3.576, 20.715], [5.119, 4.838, 16.527], [0.357, 8.453, 20.207], [7.527, 6.317, 21.181], [1.965, 4.465, 19.929], [5.706, 9.004, 24.343], [5.699, 2.502, 22.763], [1.034, 3.724, 18.152], [7.451, 4.904, 24.78], [9.172, 1.735, 20.415], [8.329, 1.197, 18.565], [0.446, 2.457, 24.721], [9.2, 3.754, 24.355], [6.183, 7.45, 20.223], [5.705, 5.223, 22.961], [3.512, 9.949, 17.724], [7.453, 6.342, 23.251], [3.967, 6.592, 21.078], [2.014, 8.918, 14.847], [2.207, 9.001, 24.343], [0.457, 6.336, 23.248], [7.864, 6.136, 14.103], [7.546, 1.982, 15.89], [2.212, 7.748, 22.759], [7.446, 2.46, 24.723], [3.96, 7.71, 24.716], [9.205, 5.227, 22.968], [3.381, 5.887, 16.188], [3.953, 1.09, 23.243], [9.466, 6.559, 17.093], [0.071, 6.517, 20.91], [2.116, 9.31, 19.987], [0.549, 1.467, 21.168], [0.462, 7.707, 24.715], [3.636, 1.06, 21.089], [2.205, 5.221, 22.958], [9.204, 9.005, 24.348], [1.782, 6.087, 15.053], [6.566, 3.365, 18.388], [0.454, 10.148, 24.774], [6.476, 1.46, 17.579], [2.236, 2.537, 20.675], [3.224, 6.141, 18.193], [2.201, 10.473, 22.954], [0.452, 1.089, 23.248], [2.202, 3.752, 24.351], [4.877, 9.006, 20.149], [5.706, 7.751, 22.759], [7.208, 4.882, 12.703], [4.546, 2.632, 14.194], [6.582, 7.495, 14.593], [3.468, 9.618, 15.895], [4.69, 1.875, 16.769], [2.56, 3.867, 16.655], [9.731, 10.075, 19.986], [3.732, 10.271, 19.623], [10.172, 2.832, 17.039], [9.36, 1.681, 15.903], [10.207, 8.078, 18.359], [6.719, 9.963, 17.346], [9.742, 6.589, 14.913], [6.559, 5.11, 17.638], [8.231, 8.189, 16.597], [10.091, 3.502, 19.698], [3.696, 5.348, 19.806], [4.214, 3.577, 20.548], [9.67, 10.476, 16.475], [5.652, 5.554, 19.389], [2.14, 3.235, 14.01], [0.167, 4.839, 13.277], [3.372, 2.429, 15.698], [2.081, 2.01, 18.799], [6.308, 8.377, 16.267], [2.497, 0.826, 15.512], [7.83, 5.402, 16.124], [3.856, 4.035, 13.124]]}, "structure_after_r2SCAN": {"cell_angstrom": [10.5, 10.5, 30.0], "elements": "O O O O O O Si O O O O Si O Si O O O O O O Si Si O O O Si O O Si Si O O Si O O O Si Si O O O Si O Si O Si O O O O O Si Si Si O O Si Si O Si O Si O Si O O O Si O O O Si O O O Hf O O O Hf Hf Hf O O O Hf Hf O O O O O O O O O O O Hf O O Hf O Hf O Hf O O Hf Hf O O Hf O O Hf Hf Hf O O O O O Hf Hf Hf O O O O O O Hf O O O Hf Hf O O Hf Hf O O O O O Ta O O O Ta O Ta O O O Ta O O Nb O O O O O Nb O Nb O O Nb", "tags": "1000110101101101010001000110101111010011010010111001100011011011001000101211222212112122121222211111122121122121211221122221211112122112111222121111111111111111111111111111", "positions_angstrom": [[0.959, 7.39, 13.011], [0.661, 9.747, 8.195], [6.392, 0.08, 5.931], [7.056, 6.276, 7.82], [9.085, 0.487, 11.565], [6.812, 4.504, 9.93], [3.548, 4.322, 8.442], [0.545, 10.088, 12.984], [1.014, 5.761, 5.572], [2.247, 8.543, 9.948], [10.176, 2.339, 14.551], [2.032, 4.522, 5.871], [3.433, 6.892, 11.516], [6.319, 9.339, 9.938], [0.21, 8.219, 6.077], [8.632, 1.94, 9.415], [8.786, 9.761, 6.92], [3.571, 5.439, 9.549], [6.623, 9.384, 8.345], [3.448, 2.837, 9.09], [7.683, 5.137, 8.751], [3.431, 8.441, 11.087], [4.848, 4.446, 7.473], [6.923, 8.059, 5.995], [3.56, 4.6, 5.22], [10.421, 6.588, 9.549], [5.102, 3.732, 11.669], [0.083, 6.417, 7.984], [1.683, 9.962, 9.416], [8.781, 2.547, 7.945], [7.259, 8.147, 10.511], [2.516, 4.436, 11.836], [1.584, 8.879, 13.331], [2.91, 9.226, 12.394], [0.452, 0.403, 5.817], [0.472, 2.254, 12.171], [10.4, 6.648, 6.374], [6.131, 1.59, 6.498], [1.1, 5.887, 10.314], [8.696, 7.051, 12.482], [1.228, 3.154, 5.422], [0.62, 3.159, 13.528], [7.602, 1.926, 7.057], [0.953, 1.858, 6.384], [9.948, 7.983, 10.249], [5.069, 4.354, 5.866], [8.824, 5.97, 9.824], [4.83, 8.967, 10.447], [7.458, 2.564, 11.616], [2.431, 1.623, 6.993], [10.278, 2.245, 7.438], [0.167, 0.69, 11.869], [7.968, 1.316, 10.766], [3.51, 1.493, 8.185], [5.62, 2.829, 5.546], [5.017, 1.381, 7.651], [8.582, 7.424, 10.985], [6.678, 3.971, 11.526], [8.871, 6.285, 5.887], [2.627, 5.664, 10.85], [0.974, 0.369, 10.508], [7.275, 6.494, 6.229], [4.248, 5.253, 14.2], [0.634, 6.172, 14.085], [2.263, 4.556, 7.483], [8.531, 4.134, 7.813], [6.742, 0.297, 10.475], [10.399, 9.663, 6.75], [6.222, 5.468, 5.474], [3.064, 0.186, 8.994], [6.129, 7.117, 17.468], [7.186, 9.444, 6.81], [8.466, 5.666, 18.691], [4.07, 10.143, 24.92], [0.635, 5.578, 17.557], [9.125, 5.171, 20.567], [9.307, 2.496, 22.918], [7.566, 7.703, 24.874], [7.572, 10.146, 24.922], [5.818, 3.744, 24.502], [6.142, 2.548, 20.747], [7.569, 1.086, 23.397], [5.131, 9.8, 15.343], [7.484, 1.11, 21.312], [4.068, 2.45, 24.869], [8.644, 9.605, 18.404], [4.073, 6.33, 23.396], [9.32, 10.466, 23.108], [7.452, 8.509, 19.604], [4.067, 4.893, 24.928], [4.029, 7.66, 16.144], [2.313, 2.49, 22.917], [0.573, 4.89, 24.932], [9.314, 7.744, 22.917], [5.822, 10.467, 23.105], [5.428, 1.127, 19.386], [7.876, 3.548, 20.816], [5.198, 4.765, 16.598], [0.374, 8.47, 20.361], [7.629, 6.311, 21.331], [2.081, 4.496, 20.13], [5.822, 8.995, 24.494], [5.815, 2.494, 22.914], [1.194, 3.815, 18.3], [7.568, 4.895, 24.932], [9.268, 1.756, 20.55], [8.374, 1.233, 18.698], [0.563, 2.448, 24.873], [9.316, 3.745, 24.507], [6.174, 7.512, 20.643], [5.821, 5.214, 23.112], [3.602, 9.882, 17.834], [7.569, 6.333, 23.402], [4.091, 6.604, 21.226], [1.995, 8.883, 14.865], [2.323, 8.992, 24.495], [0.573, 6.327, 23.4], [7.93, 6.091, 14.168], [7.64, 2.051, 16.066], [2.329, 7.739, 22.91], [7.562, 2.452, 24.875], [4.077, 7.701, 24.868], [9.321, 5.218, 23.12], [3.436, 5.75, 16.241], [4.069, 1.081, 23.395], [9.523, 6.562, 17.194], [0.14, 6.517, 21.017], [2.104, 9.379, 20.082], [0.648, 1.451, 21.299], [0.578, 7.698, 24.866], [3.724, 1.096, 21.218], [2.321, 5.212, 23.11], [9.32, 8.997, 24.5], [1.863, 5.972, 15.045], [6.561, 3.42, 18.549], [0.571, 10.139, 24.925], [6.512, 1.512, 17.704], [2.3, 2.552, 20.84], [3.283, 5.914, 18.259], [2.318, 10.464, 23.106], [0.568, 1.08, 23.399], [2.319, 3.744, 24.502], [4.841, 9.048, 20.343], [5.822, 7.743, 22.91], [7.2, 4.895, 12.72], [4.536, 2.459, 14.189], [6.728, 7.53, 14.574], [3.456, 9.476, 16.01], [4.74, 1.848, 16.831], [2.579, 3.767, 16.655], [9.711, 10.065, 20.152], [3.748, 10.309, 19.728], [10.277, 2.889, 17.298], [9.445, 1.704, 16.204], [10.175, 8.057, 18.54], [6.783, 10.02, 17.358], [9.803, 6.569, 14.963], [6.61, 5.148, 17.731], [8.332, 8.229, 16.674], [10.246, 3.536, 19.873], [3.827, 5.335, 19.95], [4.372, 3.626, 20.661], [9.759, 10.491, 16.729], [5.754, 5.785, 19.453], [2.168, 3.11, 14.019], [0.158, 4.735, 13.372], [3.392, 2.306, 15.745], [2.22, 2.072, 18.941], [6.44, 8.422, 16.258], [2.487, 0.734, 15.683], [7.892, 5.398, 16.192], [3.887, 3.884, 13.142]]}, "run_times": ["melt and quench of 2 cells with the learned potential PET-MAD, 64 runs (172 atoms): 2,566 to 5,999 s each on 4 vCPUs (AMD EPYC, Intel Xeon).", "r²SCAN relaxation, 128 runs (172 atoms): 135 to 1,030 s each on 16 vCPUs (AMD EPYC, Intel Xeon).", "HSE06 single point, 4 runs (172 atoms): 442 to 1,088 s each on 16 vCPUs (AMD EPYC, Intel Xeon)."]}